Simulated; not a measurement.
{"formula": "CaInSe2", "space_group": "P4/mmm", "property": "Bader charges", "method": {"name": "r²SCAN+rVV10, with Bader's analysis of the density", "program": "our DFT code", "known_error": "In our tests on over 100 crystals, our DFT code's and VASP's mean charges of an element differed by 0.01 e in the median, and by about 0.3 e at most, in perchlorates, where our DFT code's match a calculation with all the electrons."}, "notes": ["Sites are numbered by element in the order of the structure's list, and are given only where an element's atoms differ by 0.05 e or more.", "A Bader charge is not an oxidation state: in a salt it's usually smaller, and in an alloy it also counts how the atoms share the space.", "Our own script averages the atoms' charges, and gives any maximum of the density on a bond between two like atoms of a non-metal or metalloid to those atoms.", "Electrons between the atoms, as in an electride, count as an atom's unless the density has a maximum there."], "structure": {"cell": {"a": 4.137, "c": 5.942}, "sites": [["Ca", "1a", 0, 0, 0], ["In", "1d", 0.5, 0.5, 0.5], ["Se", "1b", 0, 0, 0.5], ["Se", "1c", 0.5, 0.5, 0]], "relaxed_in": "r²SCAN+rVV10", "starting_structure": "a calculated one from the Alexandria database"}, "values": {"mean_charges_e": {"Ca": 1.5, "In": 0.87, "Se": -1.19}, "charges_of_unlike_sites_e": {"Se1": -1.07, "Se2": -1.31}, "mean_basin_volumes_Å3": {"Ca": 13.7, "In": 21.2, "Se": 33.4}}, "ground_state": {"method": "r²SCAN+rVV10", "program": "our DFT code", "energy_above_hull_meV_per_atom": 67, "magnetic_order": "none"}, "run_times": {"this_property": ["Our DFT code, r²SCAN+rVV10 single point with Bader charges (4 atoms, 2,048 k-points): 21 s on 4 vCPUs (AMD EPYC)."]}}